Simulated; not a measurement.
{"material": "amorphous Tb₀.₆Si₀.₄O₁.₇ on GaN", "family": "amorphous insulators on GaN and silicon carbide", "design": {"channel": "GaN", "host": "Tb", "guest": "Si", "share": 0.4, "nitrogen": 0}, "what": "one cell of amorphous Tb₀.₆Si₀.₄O₁.₇", "formula": "Tb24O68Si16", "method": "Quenched from the melt with the learned potential PET-MAD, which also gave the vibrations, and relaxed with its cell in r²SCAN (our DFT code). The gap with vibrations is from one snapshot, so its difference from the gap at rest is noisy. A gap is at Γ. It passes over one filled level for every 20 anions, and up to as many empty ones that are spread over fewer than ten atoms. The optical permittivity is from r²SCAN in VASP.", "check_against_measurements": {"summary": "Barriers for holes were compared with 18 photoemission values from three groups, mostly of simple oxides on GaN. A change of insulator within one group's values was 0.63 eV off, against 1.03 eV for predicting no change, but among the metal oxides alone it was hardly better than predicting no change. Barriers for electrons failed the same check (1.6 eV off, no better than no change), and oxynitrides, the interface's own dipole and the other properties are unchecked.", "properties": {"barrier for holes": {"bar": "missed, with an error in a change of 0.63 eV, where 0.5 was allowed and predicting no change gives 1.03", "least_change_taken_as_resolved": "0.65 eV"}}, "failed": {"barrier for electrons": "an error in a change of 1.63 eV, against a bar of 0.50 and 1.60 for predicting no change"}}, "known_limit": "Against 12 measured cases on GaN and SiC, ten of this method's conduction edges were within about 0.8 eV, as often high as low. MgO's was about 3 eV too low, and that of an oxide of Al and Ti 1.5 eV too high. So a change in the barrier for electrons between insulators was no better than predicting none. Where our DFT code holds a lanthanide's 4f shell in the core, it uses pslibrary's PAW files with an added f projector. That projector was set by agreement with VASP, so a repeat in VASP isn't wholly independent.", "caveats": ["The learned potential treated Tb as Y. DFT has Tb with its 4f shell in the core, so the edges leave out any 4f levels.", "By our own rule, a cell is partly crystallised if its cations' strongest Bragg peak is over half a perfect crystal's. Glassy ones have 0.15 to 0.4 of it, and some lie between.", "The hybrid's gaps of these glasses can miss those of real films by about 2 eV either way. Silica's is 9.9 eV against a measured 8.9 (Afanas'ev and Stesmans, 2000), and MgO's barriers on GaN are 2.3 eV for holes and 0.1 for electrons, against a measured 1.2 and 2.8 (Supardan and colleagues, 2019)."], "quench_ps": 13.8, "partly_crystallised": false, "density_g_cm3": 6.031, "optical_permittivity_zz": 3.235, "gap_ev": {"r2scan": 4.543, "hse06": 5.574, "dielectric_dependent_pbe0": 6.864, "dielectric_dependent_pbe0_with_vibrations": 6.493}, "cations": {"Si": {"anions_around": 4.0, "median_bond_angstrom": 1.629}, "Tb": {"anions_around": 6.958, "median_bond_angstrom": 2.358}}, "largest_force_left_ev_angstrom": 0.024, "structure_from_learned_potential": {"lattice_angstrom": [[11.385, 0.0, 0.0], [0.0, 11.385, 0.0], [0.0, 0.0, 11.385]], "sites_fractional": [["Tb", 0.8532, 0.4568, 0.8885], ["O", 0.5397, 0.6044, 0.0815], ["O", 0.0235, 0.4911, 0.5675], ["Tb", 0.538, 0.6942, 0.2467], ["Si", 0.1227, 0.8186, 0.8087], ["Tb", 0.1675, 0.3039, 0.8762], ["O", 0.9692, 0.2937, 0.9355], ["Tb", 0.0956, 0.0405, 0.3278], ["Si", 0.3656, 0.3854, 0.7214], ["O", 0.8355, 0.1526, 0.5522], ["Si", 0.4951, 0.1736, 0.4382], ["O", 0.398, 0.1549, 0.5362], ["O", 0.1397, 0.9494, 0.4941], ["Si", 0.7683, 0.8705, 0.1481], ["Si", 0.6045, 0.5102, 0.704], ["Si", 0.9105, 0.1803, 0.8707], ["Tb", 0.9941, 0.0109, 0.619], ["O", 0.4275, 0.7421, 0.4832], ["Tb", 0.233, 0.2609, 0.5133], ["O", 0.5067, 0.4077, 0.7394], ["O", 0.2744, 0.6669, 0.0046], ["O", 0.2039, 0.4106, 0.375], ["O", 0.1949, 0.1151, 0.9218], ["Tb", 0.7039, 0.2455, 0.6599], ["O", 0.0034, 0.3875, 0.2023], ["O", 0.6849, 0.9275, 0.0447], ["Si", 0.3381, 0.7411, 0.8989], ["O", 0.1596, 0.9326, 0.7332], ["O", 0.3493, 0.6644, 0.2642], ["O", 0.6347, 0.0477, 0.6928], ["O", 0.5134, 0.5054, 0.37], ["O", 0.8432, 0.7052, 0.8933], ["O", 0.205, 0.6723, 0.5314], ["O", 0.6161, 0.8464, 0.5761], ["Tb", 0.3387, 0.0505, 0.8214], ["O", 0.2913, 0.4665, 0.8158], ["O", 0.5477, 0.6271, 0.6444], ["O", 0.0256, 0.7386, 0.7384], ["O", 0.9666, 0.5348, 0.0192], ["Si", 0.664, 0.31, 0.1093], ["O", 0.628, 0.3777, 0.2356], ["O", 0.8184, 0.6937, 0.6586], ["O", 0.2411, 0.7322, 0.786], ["Tb", 0.0799, 0.0108, 0.0309], ["Tb", 0.2443, 0.2784, 0.2047], ["O", 0.0787, 0.8286, 0.9425], ["O", 0.8774, 0.3494, 0.4217], ["Tb", 0.7314, 0.0037, 0.873], ["O", 0.0727, 0.6066, 0.1978], ["Si", 0.5675, 0.9209, 0.6931], ["O", 0.4888, 0.1106, 0.9322], ["O", 0.6258, 0.2174, 0.4829], ["Si", 0.9972, 0.4012, 0.6758], ["O", 0.8992, 0.086, 0.9811], ["O", 0.8737, 0.9247, 0.486], ["Tb", 0.9568, 0.7208, 0.0665], ["O", 0.8669, 0.3558, 0.7044], ["O", 0.176, 0.4283, 0.0578], ["O", 0.2329, 0.1608, 0.3471], ["O", 0.4669, 0.855, 0.1749], ["O", 0.77, 0.1953, 0.8384], ["O", 0.6962, 0.1762, 0.1446], ["Si", 0.5549, 0.7203, 0.5366], ["O", 0.7082, 0.9117, 0.2713], ["O", 0.1115, 0.3158, 0.6772], ["O", 0.3214, 0.4392, 0.5945], ["O", 0.0447, 0.1799, 0.486], ["O", 0.3264, 0.2502, 0.7417], ["Tb", 0.8236, 0.7453, 0.482], ["Tb", 0.1706, 0.5682, 0.6857], ["Tb", 0.0198, 0.4889, 0.3726], ["Tb", 0.3828, 0.5029, 0.0097], ["O", 0.8695, 0.9033, 0.7652], ["O", 0.4452, 0.2834, 0.3563], ["Si", 0.9128, 0.2146, 0.4474], ["Tb", 0.7277, 0.0375, 0.4231], ["O", 0.4248, 0.9252, 0.6856], ["Si", 0.0607, 0.4877, 0.1153], ["O", 0.4136, 0.1643, 0.1414], ["Si", 0.8801, 0.7602, 0.7652], ["O", 0.4539, 0.6687, 0.8699], ["O", 0.6142, 0.8575, 0.8131], ["O", 0.8572, 0.589, 0.3814], ["Si", 0.4461, 0.2194, 0.0138], ["Tb", 0.3217, 0.5653, 0.421], ["O", 0.6768, 0.4424, 0.6015], ["Tb", 0.275, 0.8479, 0.568], ["O", 0.7568, 0.7282, 0.1268], ["O", 0.5352, 0.0593, 0.3606], ["O", 0.8831, 0.1376, 0.328], ["O", 0.1526, 0.9195, 0.1871], ["O", 0.339, 0.3029, 0.9781], ["O", 0.3355, 0.8776, 0.9378], ["O", 0.6755, 0.5356, 0.8249], ["Tb", 0.9033, 0.2268, 0.1395], ["O", 0.5525, 0.3197, 0.0217], ["O", 0.7787, 0.3721, 0.0579], ["O", 0.9872, 0.1271, 0.7683], ["Tb", 0.2885, 0.7981, 0.1479], ["Tb", 0.7155, 0.4687, 0.4163], ["Si", 0.4911, 0.3953, 0.2823], ["O", 0.0255, 0.4849, 0.7924], ["O", 0.9072, 0.8984, 0.135], ["O", 0.6464, 0.6763, 0.4351], ["Tb", 0.6338, 0.6989, 0.9424], ["O", 0.3914, 0.4192, 0.1881], ["O", 0.079, 0.1564, 0.158], ["Tb", 0.5476, 0.0237, 0.1692]]}, "structure_after_r2scan": {"lattice_angstrom": [[11.459, -0.082, 0.201], [-0.082, 11.396, 0.17], [0.201, 0.17, 11.289]], "sites_fractional": [["Tb", 0.8554, 0.4627, 0.8852], ["O", 0.5384, 0.6028, 0.0845], ["O", 0.0461, 0.473, 0.5658], ["Tb", 0.5357, 0.6997, 0.2463], ["Si", 0.1279, 0.8189, 0.8087], ["Tb", 0.1689, 0.3061, 0.8809], ["O", 0.9655, 0.2946, 0.9344], ["Tb", 0.0851, 0.0369, 0.3272], ["Si", 0.3673, 0.3907, 0.7184], ["O", 0.8278, 0.155, 0.555], ["Si", 0.485, 0.1653, 0.4525], ["O", 0.378, 0.1313, 0.543], ["O", 0.1413, 0.953, 0.4941], ["Si", 0.7673, 0.8733, 0.1512], ["Si", 0.6072, 0.5134, 0.6998], ["Si", 0.8949, 0.1859, 0.8811], ["Tb", 0.9942, 0.0131, 0.6186], ["O", 0.4383, 0.7499, 0.4708], ["Tb", 0.2269, 0.2585, 0.5085], ["O", 0.5075, 0.4104, 0.7333], ["O", 0.2754, 0.6699, 0.0042], ["O", 0.2037, 0.4073, 0.3685], ["O", 0.1899, 0.1149, 0.9123], ["Tb", 0.704, 0.2505, 0.669], ["O", 0.0018, 0.3875, 0.2012], ["O", 0.692, 0.9351, 0.0457], ["Si", 0.3428, 0.7452, 0.8957], ["O", 0.1607, 0.9352, 0.7299], ["O", 0.3463, 0.6669, 0.2577], ["O", 0.6479, 0.0404, 0.6884], ["O", 0.509, 0.5063, 0.3722], ["O", 0.8479, 0.6898, 0.8908], ["O", 0.214, 0.682, 0.5301], ["O", 0.6268, 0.8462, 0.571], ["Tb", 0.3414, 0.0595, 0.8093], ["O", 0.2949, 0.4701, 0.8147], ["O", 0.5493, 0.6303, 0.6407], ["O", 0.0373, 0.729, 0.7434], ["O", 0.9734, 0.5348, 0.0135], ["Si", 0.6594, 0.3159, 0.1085], ["O", 0.6214, 0.3752, 0.2392], ["O", 0.8369, 0.6823, 0.6519], ["O", 0.2483, 0.7384, 0.7842], ["Tb", 0.0716, 0.0127, 0.0304], ["Tb", 0.2416, 0.2769, 0.1994], ["O", 0.0781, 0.8286, 0.9429], ["O", 0.8698, 0.3523, 0.4195], ["Tb", 0.7504, 0.9971, 0.8635], ["O", 0.0707, 0.6057, 0.1949], ["Si", 0.5767, 0.9152, 0.6944], ["O", 0.4812, 0.1212, 0.9227], ["O", 0.6089, 0.2085, 0.5052], ["Si", 0.0077, 0.3854, 0.6773], ["O", 0.8914, 0.0917, 0.9957], ["O", 0.883, 0.9317, 0.4821], ["Tb", 0.9537, 0.7177, 0.0702], ["O", 0.8716, 0.355, 0.7054], ["O", 0.1788, 0.4328, 0.0569], ["O", 0.2274, 0.1559, 0.3451], ["O", 0.4678, 0.8604, 0.1724], ["O", 0.7552, 0.2039, 0.8568], ["O", 0.6922, 0.1829, 0.1447], ["Si", 0.5594, 0.7233, 0.5292], ["O", 0.7069, 0.9123, 0.2773], ["O", 0.1045, 0.2834, 0.684], ["O", 0.3189, 0.4404, 0.5919], ["O", 0.0356, 0.1856, 0.4771], ["O", 0.3293, 0.2558, 0.744], ["Tb", 0.8276, 0.7508, 0.4754], ["Tb", 0.1754, 0.5741, 0.6885], ["Tb", 0.0195, 0.4845, 0.3709], ["Tb", 0.3812, 0.506, 0.014], ["O", 0.8798, 0.8877, 0.7581], ["O", 0.4391, 0.2824, 0.3757], ["Si", 0.9035, 0.2167, 0.4447], ["Tb", 0.7182, 0.0336, 0.4421], ["O", 0.4365, 0.9189, 0.687], ["Si", 0.062, 0.4892, 0.1123], ["O", 0.4181, 0.1646, 0.1444], ["Si", 0.8914, 0.7464, 0.7611], ["O", 0.4575, 0.6718, 0.8692], ["O", 0.6256, 0.8514, 0.8126], ["O", 0.8649, 0.5951, 0.3774], ["Si", 0.446, 0.2225, 0.0129], ["Tb", 0.3166, 0.5642, 0.4164], ["O", 0.6832, 0.4481, 0.5978], ["Tb", 0.2842, 0.8591, 0.5614], ["O", 0.7511, 0.7314, 0.1286], ["O", 0.5316, 0.059, 0.3694], ["O", 0.8689, 0.1408, 0.3295], ["O", 0.1489, 0.9218, 0.1855], ["O", 0.3351, 0.3029, 0.9877], ["O", 0.3396, 0.8805, 0.9339], ["O", 0.6746, 0.5359, 0.8206], ["Tb", 0.8969, 0.23, 0.1439], ["O", 0.551, 0.3253, 0.0198], ["O", 0.7753, 0.3836, 0.0592], ["O", 0.9417, 0.1085, 0.7761], ["Tb", 0.2894, 0.8067, 0.1413], ["Tb", 0.7146, 0.4775, 0.4081], ["Si", 0.4864, 0.3927, 0.2914], ["O", 0.0387, 0.4692, 0.7905], ["O", 0.9074, 0.8958, 0.1394], ["O", 0.6523, 0.6767, 0.4291], ["Tb", 0.6367, 0.6935, 0.9413], ["O", 0.3911, 0.4164, 0.1955], ["O", 0.0747, 0.1585, 0.1559], ["Tb", 0.5535, 0.0288, 0.1749]]}, "run_times": ["r²SCAN and HSE06 on the channel's crystal in our DFT code (4 atoms): 11 s on 16 vCPUs (Intel Xeon).", "melt, quench and vibrations of the glass with PET-MAD, 6 runs (108 atoms): 1,714 to 2,424 s each on 4 vCPUs (AMD EPYC).", "r²SCAN relaxation of the glass in our DFT code, 6 runs (108 atoms): 284 to 584 s each on 16 vCPUs (Intel Xeon).", "levels of the glass in our DFT code, once with HSE06 and twice with dielectric-dependent PBE0, 6 runs (108 atoms): 328 to 396 s each on 16 vCPUs (Intel Xeon).", "melt and quench of the insulator on the channel with PET-MAD, 10 runs (285 atoms): 568 to 1,985 s each on 16 vCPUs (AMD EPYC, Intel Xeon).", "r²SCAN relaxation of the stack in our DFT code, 10 runs (375 atoms): 320 to 768 s each on 16 vCPUs (AMD EPYC, Intel Xeon)."]}